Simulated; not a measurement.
{"series": "H on the dangling bonds in a stack of Hf₀.₅Zr₀.₅O₂/SiO₂ on Si(001)", "what_changes": "the site", "about": "These values are gathered from the members' own records, and the series may have further members that aren't given here. A pair of members is compared in the methods that have both. The methods disagree on it if two put it in opposite orders, each by more than any stated margin, and it's otherwise too close to tell if one is within that margin. Signs are counted likewise. A percentage is null where the mean size is within the margin. Agreement between methods doesn't show that they're right.", "quantities": [{"quantity": "the binding energy against the free atoms or radicals, in eV, with the Fermi level at mid-gap in Si", "methods_and_checks": ["Plane-wave PAW DFT, with waves that fade out about a cutoff of 510 eV and end at 561, the one k-point (¼, ¼, ¼) and 0.01 eV of Gaussian smearing. The meta-GGA r²SCAN and the screened hybrid HSE06 each relaxed all the atoms, at a fixed lattice. The learned potential PET-MAD proposed the forms. Each defect is in its lowest held charge, and a group such as OH is whole unless a note says otherwise. A layer's band edges are calculated apart, in the same functional on a k-mesh, and lined up by the potential at its inner atoms. They are the bulk material's, and lack a thin layer's confinement, though a monolayer's are those of the lone sheet. A crystal's have r²SCAN's shift from spin–orbit coupling, which nothing else has, and a glass's lie in the tails of its bands. Against 10 measured activation energies of H₂'s reaction with dangling bonds and of the H's loss, with zero-point terms, HSE06 was 0.35 eV off on average (16% of their size). That missed our marks, but beat predicting no change between like cases. The others' mean misses were: HISS 0.36 eV (17%), r²SCAN 0.39 eV (18%). At the Si and Ge of a channel, its barriers counted from H₂ in the gas were on average 0.33 eV too low (21%), and its energies to free an H atom 0.48 eV too high (18%). Some of the measured barriers count from H₂ dissolved in the oxide, which could move that first error by 0.1 eV (6%) either way. Those are all in Si, SiGe, SiC or SiO₂, and no other material's, passivant's or step's energy was checked. r²SCAN's anharmonic X–H stretches were on average 2.6% from 12 measured ones, some of them on free surfaces. That failed our check, as it did no better between like cases than predicting no change. Against 10 measured levels of dangling bonds at Si and SiC under SiO₂, HSE06 was 0.58 eV off on average (28% of the gap). That failed our check, as it did no better between like cases than predicting no change. On Si its +1/0 levels were on average 0.31 eV too low (28%), and its 0/−1 levels 0.13 eV too high (12%). On SiC those of a C adatom over a second-layer C, which may not be the measured centre, were 2.01 eV too high (62%). Against 46 measured levels of main-group defects in bulk crystals, placed in the middle of such stacks' channels, HSE06 gave a value for 43, and was 0.13 eV off on average (7% of the gap). That missed our marks, but beat predicting no change between like cases. Against 24 measured levels of transition metals placed likewise, HSE06 was 0.18 eV off on average (13% of the gap). That passed our check. Against 9 measured levels in insulators, which are less surely assigned, HSE06 gave a value for 7, and was 0.54 eV off on average (8% of the insulator's calculated gap), mostly too low. That missed our marks, but beat predicting no change between like cases. Against 36 measured valence offsets at insulators, HSE06 was 0.73 eV off on average (36% of their size), mostly too low. That missed our marks, but beat predicting no change between like cases. HSE06's isotropic hyperfine couplings were a median of 22% from 9 measured ones. That missed our marks, but beat predicting no change between like cases. For Hf₀.₅Zr₀.₅O₂/SiO₂ on Si(001), the HSE06 barrier for holes from Si into amorphous SiO₂, as a mean over its interfaces, is 0.60 eV (13%) under the median of 4 laboratories' measurements. For Hf₀.₅Zr₀.₅O₂/SiO₂ on Si(001), the HSE06 barrier for electrons from the valence edge of Si into amorphous SiO₂, as a mean over its interfaces, is 0.63 eV (15%) under the median of 2 laboratories' measurements. "], "members": [{"member": "a dangling bond on Si, backed by two Si and one O, at H102, 0.6 Å into the Si from interface 1, the upper (001) face of Si under SiO₂", "HSE06": 3.52, "HISS": 3.6, "r²SCAN": 3.55}, {"member": "a dangling bond on Si, backed by two Si and one O, at H114, 0.5 Å into the Si from interface 4, the lower (001) face of Si under SiO₂", "HSE06": 3.64, "HISS": 3.7, "r²SCAN": 3.65}], "agreement": {"margin": 0.05, "all methods": {"on_each_member's_sign": {"agree": 2, "disagree": 0}, "on_each_pair's_order": {"agree": 1, "disagree": 0}}, "HISS against HSE06": {"on_each_member's_sign": {"agree": 2, "disagree": 0}, "on_each_pair's_order": {"agree": 1, "disagree": 0}, "mean_difference": 0.07, "mean_absolute_difference_as_percent_of_the_mean_size": 2.0, "mean_absolute_difference_in_changes_between_members_as_percent_of_their_mean_size": 16.7}, "r²SCAN against HSE06": {"on_each_member's_sign": {"agree": 2, "disagree": 0}, "on_each_pair's_order": {"agree": 1, "disagree": 0}, "mean_difference": 0.02, "mean_absolute_difference_as_percent_of_the_mean_size": 0.6, "mean_absolute_difference_in_changes_between_members_as_percent_of_their_mean_size": 16.7}}}, {"quantity": "the energy that passivation takes up, in eV, with atoms exchanged with their elements and the Fermi level at mid-gap in Si", "methods_and_checks": ["Plane-wave PAW DFT, with waves that fade out about a cutoff of 510 eV and end at 561, the one k-point (¼, ¼, ¼) and 0.01 eV of Gaussian smearing. The meta-GGA r²SCAN and the screened hybrid HSE06 each relaxed all the atoms, at a fixed lattice. The learned potential PET-MAD proposed the forms. Each defect is in its lowest held charge, and a group such as OH is whole unless a note says otherwise. A layer's band edges are calculated apart, in the same functional on a k-mesh, and lined up by the potential at its inner atoms. They are the bulk material's, and lack a thin layer's confinement, though a monolayer's are those of the lone sheet. A crystal's have r²SCAN's shift from spin–orbit coupling, which nothing else has, and a glass's lie in the tails of its bands. Against 10 measured activation energies of H₂'s reaction with dangling bonds and of the H's loss, with zero-point terms, HSE06 was 0.35 eV off on average (16% of their size). That missed our marks, but beat predicting no change between like cases. The others' mean misses were: HISS 0.36 eV (17%), r²SCAN 0.39 eV (18%). At the Si and Ge of a channel, its barriers counted from H₂ in the gas were on average 0.33 eV too low (21%), and its energies to free an H atom 0.48 eV too high (18%). Some of the measured barriers count from H₂ dissolved in the oxide, which could move that first error by 0.1 eV (6%) either way. Those are all in Si, SiGe, SiC or SiO₂, and no other material's, passivant's or step's energy was checked. r²SCAN's anharmonic X–H stretches were on average 2.6% from 12 measured ones, some of them on free surfaces. That failed our check, as it did no better between like cases than predicting no change. Against 10 measured levels of dangling bonds at Si and SiC under SiO₂, HSE06 was 0.58 eV off on average (28% of the gap). That failed our check, as it did no better between like cases than predicting no change. On Si its +1/0 levels were on average 0.31 eV too low (28%), and its 0/−1 levels 0.13 eV too high (12%). On SiC those of a C adatom over a second-layer C, which may not be the measured centre, were 2.01 eV too high (62%). Against 46 measured levels of main-group defects in bulk crystals, placed in the middle of such stacks' channels, HSE06 gave a value for 43, and was 0.13 eV off on average (7% of the gap). That missed our marks, but beat predicting no change between like cases. Against 24 measured levels of transition metals placed likewise, HSE06 was 0.18 eV off on average (13% of the gap). That passed our check. Against 9 measured levels in insulators, which are less surely assigned, HSE06 gave a value for 7, and was 0.54 eV off on average (8% of the insulator's calculated gap), mostly too low. That missed our marks, but beat predicting no change between like cases. Against 36 measured valence offsets at insulators, HSE06 was 0.73 eV off on average (36% of their size), mostly too low. That missed our marks, but beat predicting no change between like cases. HSE06's isotropic hyperfine couplings were a median of 22% from 9 measured ones. That missed our marks, but beat predicting no change between like cases. For Hf₀.₅Zr₀.₅O₂/SiO₂ on Si(001), the HSE06 barrier for holes from Si into amorphous SiO₂, as a mean over its interfaces, is 0.60 eV (13%) under the median of 4 laboratories' measurements. For Hf₀.₅Zr₀.₅O₂/SiO₂ on Si(001), the HSE06 barrier for electrons from the valence edge of Si into amorphous SiO₂, as a mean over its interfaces, is 0.63 eV (15%) under the median of 2 laboratories' measurements. "], "members": [{"member": "a dangling bond on Si, backed by two Si and one O, at H102, 0.6 Å into the Si from interface 1, the upper (001) face of Si under SiO₂", "HSE06": -1.25, "HISS": -1.33, "r²SCAN": -1.21}, {"member": "a dangling bond on Si, backed by two Si and one O, at H114, 0.5 Å into the Si from interface 4, the lower (001) face of Si under SiO₂", "HSE06": -1.37, "HISS": -1.44, "r²SCAN": -1.32}], "agreement": {"margin": 0.05, "all methods": {"on_each_member's_sign": {"agree": 2, "disagree": 0}, "on_each_pair's_order": {"agree": 1, "disagree": 0}}, "HISS against HSE06": {"on_each_member's_sign": {"agree": 2, "disagree": 0}, "on_each_pair's_order": {"agree": 1, "disagree": 0}, "mean_difference": -0.075, "mean_absolute_difference_as_percent_of_the_mean_size": 5.7, "mean_absolute_difference_in_changes_between_members_as_percent_of_their_mean_size": 8.3}, "r²SCAN against HSE06": {"on_each_member's_sign": {"agree": 2, "disagree": 0}, "on_each_pair's_order": {"agree": 1, "disagree": 0}, "mean_difference": 0.045, "mean_absolute_difference_as_percent_of_the_mean_size": 3.4, "mean_absolute_difference_in_changes_between_members_as_percent_of_their_mean_size": 8.3}}}]}